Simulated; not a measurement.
{"formula": "KY(TeO3)2", "space_group": "Pnma", "property": "relaxed structure and ground state", "method": {"name": "rVV10", "program": "VASP 6.6.1", "in_general": "The crystal is relaxed with density functional theory in VASP, a plane-wave PAW code, using rVV10, a nonlocal van der Waals functional, with spin. DFT starts from a learned potential's guess (PET-MAD or PET-OMat) where that lies near the starting structure, and from the starting structure too where the guess goes far. A few collinear magnetic orders are tried wherever a moment survives, and the relaxation keeps the starting symmetry unless such an order lowers it. All this is at 0 K, for perfectly ordered crystals, without zero-point energy, spin–orbit coupling or a Hubbard U. VASP gives the energies, forces and stresses, and our own optimiser moves the atoms and the cell, with the stress corrected for the finite cutoff."}, "structure": {"cell": {"a": 13.54, "b": 6.095, "c": 8.484}, "sites": [["K", "4c", 0.1326, 0.25, 0.0089], ["Y", "4c", 0.413, 0.25, 0.7815], ["Te", "4c", 0.1938, 0.25, 0.5009], ["Te", "4c", 0.415, 0.25, 0.2243], ["O", "4c", 0.3324, 0.25, 0.5446], ["O", "4c", 0.4811, 0.25, 0.0248], ["O", "8d", 0.0153, 0.5106, 0.8139], ["O", "8d", 0.1993, 0.0101, 0.358]], "relaxed_in": "rVV10", "starting_structure": "a measured one from the Crystallography Open Database", "before_relaxation": {"space_group": "Pnma", "cell": {"a": 13.563, "b": 5.991, "c": 8.56}, "sites": [["K", "4c", 0.1296, 0.25, 0.0043], ["Y", "4c", 0.409, 0.25, 0.7878], ["Te", "4c", 0.197, 0.25, 0.5042], ["Te", "4c", 0.4202, 0.25, 0.2213], ["O", "4c", 0.3311, 0.25, 0.5528], ["O", "4c", 0.4783, 0.25, 0.0248], ["O", "8d", 0.0104, 0.5127, 0.8066], ["O", "8d", 0.2007, 0.0116, 0.3676]]}}, "values": {"volume_Å3_per_atom": 17.5, "density_g_per_cm3": 4.55, "formation_energy_eV_per_atom": -2.035, "band_gap_eV": 2.81, "least_direct_gap_eV": 2.81, "magnetic_order": "none"}, "measured": ["Measured at 298 K: a = 13.563 Å, b = 5.991 Å and c = 8.560 Å (Kim et al., Inorganic Chemistry, 2014; COD 4341954). The relaxed volume is 0.7% larger. In the measured cell, the relaxed fractional coordinates put every atom within 0.10 Å of its measured place."], "notes_on_the_results": {"notes": ["Relaxed KY(TeO₃)₂: space group Pnma, 40 atoms in the primitive cell, 17.50 Å³ per atom, 4.55 g/cm³", "Neighbours: K has 10 O at 2.79 to 3.42 Å [1 more O at 4.09 Å]. Y has 6 O (3 at 2.26 and 3 at 2.29 Å) [YO₆ octahedron, angles 86 to 94°]. Te1 and Te2 have 3 O at 1.90 to 1.91 Å [TeO₃ trigonal pyramid]. O1 and O3 have 1 Te at 1.90 to 1.91 Å, 1 Y at 2.26 to 2.29 Å and 2 K at 2.79 to 3.10 Å. O2 has 1 Te at 1.91 Å and 1 Y at 2.26 Å. O4 has 1 Te at 1.90 Å, 1 Y at 2.29 Å and 2 K at 3.05 and 3.42 Å. The shortest K–Te distance is 3.72 Å and K–Y 3.86 Å.", "Formation energy: −2.035 eV per atom, from bcc K (space group Im-3m), hcp Y (space group P6_3/mmc), trigonal Te (space group P3_121) and O₂ molecules.", "Magnetism: no moments survive from a start with parallel spins.", "Band gap (rVV10): 2.81 eV, direct, at Γ."]}, "run_times": {"this_calculation": ["The learned potential PET-MAD, first guess at the structure, which DFT may not use (40 atoms): 13 s on 4 vCPUs (AMD EPYC).", "VASP, rVV10 single point, 2 runs (40 atoms): 9.1 min (8 k-points, spin-polarised, light settings) and 9.5 min (36 k-points) on 32 vCPUs (AMD EPYC).", "The learned potential PET-OMat, finite-difference Hessian to precondition DFT's relaxation (40 atoms): 11 s on 4 vCPUs (Intel Xeon).", "VASP, rVV10 relaxation (40 atoms, 8 k-points, 9 steps): 29 min on 32 vCPUs (Intel Xeon).", "VASP, rVV10 single point with band energies (40 atoms, 18 k-points, bands at 87 k-points): 37 min on 32 vCPUs (AMD EPYC).", "Together these used 45 vCPU-hours."]}}